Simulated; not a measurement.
{"formula": "Na3Sn2ClF6", "space_group": "R-3c", "property": "relaxed structure and ground state", "method": {"name": "PBE0", "program": "dft", "in_general": "The crystal is relaxed with density functional theory in a plane-wave PAW code, using PBE0, a hybrid functional with a quarter of exact exchange, with spin. DFT starts from a learned potential's guess (PET-MAD or PET-OMat) where that lies near the starting structure, and from the starting structure too where the guess goes far. A few collinear magnetic orders are tried wherever a moment survives, and the relaxation keeps the starting symmetry unless such an order lowers it. All this is at 0 K, for perfectly ordered crystals, without zero-point energy, spin–orbit coupling, a Hubbard U or long-range dispersion forces. Here r²SCAN relaxes each crystal first and searches its magnetic orders. PBE0 then relaxes it again on a coarser k-mesh, and its energy is corrected to the usual mesh by the change that r²SCAN shows between the two. In HSE06, where we tested it, that leaves an error of about 2 meV per atom in an insulator, and up to 20 in a metal. Where both functionals give a crystal no moments and a gap of over 0.15 eV, and r²SCAN shows that the coarser mesh displaces its structure, that is corrected in the same way."}, "values": {"volume_Å3_per_atom": 17.67, "density_g_per_cm3": 3.57, "formation_energy_eV_per_atom": -2.456, "band_gap_eV": 5.06, "least_direct_gap_eV": 5.29, "magnetic_order": "none"}, "structure": {"cell": {"a": 5.776, "c": 44.043}, "sites": [["Na", "6b", 0, 0, 0], ["Na", "12c", 0, 0, 0.1849], ["Sn", "12c", 0, 0, 0.1094], ["Cl", "6a", 0, 0, 0.25], ["F", "36f", 0.045, 0.4174, 0.3071]], "relaxed_in": "PBE0", "starting_structure": "a calculated one from the Materials Cloud three-dimensional crystals database, as copied in the data set Massive Atomic Diversity", "before_relaxation": {"space_group": "R-3c", "cell": {"a": 5.726, "c": 43.025}, "sites": [["Na", "6b", 0, 0, 0], ["Na", "12c", 0, 0, 0.1845], ["Sn", "12c", 0, 0, 0.1072], ["Cl", "6a", 0, 0, 0.25], ["F", "36f", 0.0418, 0.4178, 0.3062]]}}, "notes_on_the_results": {"notes": ["Relaxed Na₃Sn₂ClF₆: space group R-3c, 24 atoms in the primitive cell, 17.67 Å³ per atom, 3.57 g/cm³", "Neighbours: Na1 has 6 F at 2.30 Å [NaF₆ octahedron, angles 83 to 97°]. Na2 has 6 F (3 at 2.32 and 3 at 2.51 Å) and 1 Cl at 2.87 Å. Sn has 3 F at 2.08 Å [SnF₃ trigonal pyramid]. Cl has 2 Na at 2.87 Å (180° apart). F has 1 Sn at 2.08 Å and 3 Na (1 at 2.30, 1 at 2.32 and 1 at 2.51 Å). The shortest Na–Sn distance is 3.33 Å and Na–Na 3.43 Å.", "Formation energy: −2.456 eV per atom, from bcc Na (space group Im-3m), grey Sn (space group Fd-3m), Cl₂ molecules and F₂ molecules.", "Magnetism: no moments.", "r²SCAN had relaxed the crystal to 16.93 Å³ per atom.", "Band gap (PBE0): 5.06 eV, indirect, from the zone-boundary point k = (0, 0.5, 1) to a point near k = (0.33, 0.33, 0.38). The least direct gap is 5.29 eV, at a point near k = (0.24, 0.38, 1). On this structure r²SCAN's gap is 3.76 eV, and its least direct gap is 3.97 eV. Here k is in the reciprocal axes of the conventional cell."]}, "run_times": {"this_calculation": ["The learned potential PET-MAD, first guess at the structure, which DFT may not use (24 atoms): 10 s on 4 vCPUs (Intel Xeon).", "r²SCAN single point, 4 runs (24 atoms): from 5 s (16 k-points) to 14 s (32 k-points, spin-polarised) on 4 vCPUs (AMD EPYC), summing to 43 s.", "r²SCAN relaxation (24 atoms, 32 k-points, 4 steps): 5 s on 16 vCPUs (AMD EPYC).", "PBE0 relaxation (24 atoms, 16 k-points, 6 steps): 92 s on 16 vCPUs (AMD EPYC).", "r²SCAN single point with band energies, 3 runs (24 atoms, 25 k-points): from 7 s (bands at 30 k-points) to 11 s (bands at 31 k-points) on 16 vCPUs, summing to 25 s.", "PBE0 single point with band energies (24 atoms, 16 k-points, bands at 2 k-points): 34 s on 16 vCPUs (Intel Xeon).", "Together these used 45 vCPU-minutes."]}}